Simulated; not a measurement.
{"subject": "Diffusion of Ag along the Σ7 (21-30)[0001] symmetric tilt boundary of Ru (hcp)", "series": ["Solutes and the host's own atoms diffusing along the Σ7 (21-30)[0001] symmetric tilt boundary of Ru (hcp), in which the moving element changes", "Diffusion of Ag along grain boundaries of Ru (hcp), in which the boundary changes", "Diffusion of Ag along the Σ7 (21-30)[0001] symmetric tilt boundary of metals, in which the host changes"], "method": "Plane-wave PAW r²SCAN, at a cutoff of 450 eV, with no spin–orbit coupling, zero-point energy, tunnelling or entropy. The periodic cell has 108 sites and one defect, 8.3 Å from its images. Its size is fixed, as are the atoms at its second boundary, 12.2 Å away. The perfect crystal's cell has 96 sites, and meshes that are about as dense. A learned potential proposed the defect's forms and the hops between them, some of several atoms at once, within about 4.5 Å of the boundary. An optimiser of ours then relaxed on r²SCAN's forces the forms that might be lowest, and the forms and saddles of the lowest routes, aiming at 0.03 eV/Å, on 6 k-points and with a Gaussian smearing of 0.25 eV. Those runs had no spin. It passed by those of the host's hops that the potential, corrected by the case's DFT results, put about 0.3 eV or more under their route's top. For some lesser hop it found only a path that stays under the route's top, and no saddle. Hops in which atoms pass from site to site in a ring round the cell were left out. Each relaxed hop was traced from end to end, in steps that move no atom by more than about 1 Å, so a short one may have no points but its ends and its top. No frequencies were calculated. Each energy is a single point on 39 k-points, with a search for lower electronic states, extrapolated from a smearing of 0.15 eV. There the program solves a few k-points and interpolates to the rest, and the search's trials take a coarser mesh. The other methods are such single points on r²SCAN's deciding structures, on 39 k-points, scaled to their own volume of Ru: PBEsol (360 eV, lengths × 0.9954) and RPBE (360 eV, lengths × 1.0116). Lengths, charges and moments are r²SCAN's. A route is a chain of hops that carries Ag on without end, at least partly along the named direction, and its migration barrier is its highest point over that defect's lowest form. A guest and its vacancy or extra atom travel together, within about half the cell's width, so routes on which they part are left out. Each activation energy counts from the lowest state in its own cell, so where the boundary binds the mover it can have a higher one than the crystal and still carry more. An activation energy adds the cost of forming that defect from the lowest state of Ag in the same cell, with the host's atoms taken from or given to the perfect crystal.", "known_errors": "In random cases without a gap, a second search, twice as hard and on another potential, changed the easiest direction's value by 0.03 eV on average (2% of the mean value), and by over 0.1 eV in 4 of 32, and the other direction's by 0.02 eV on average (1% of the mean value), and by over 0.1 eV in 3 of 32. In tests, mostly of metals' grain boundaries, a new search in a cell of about twice the area changed the easiest direction's value by 0.15 eV on average (8% of the mean value), and by over 0.1 eV in 7 of 12, and the other direction's by 0.13 eV on average (6% of the mean value), and by over 0.1 eV in 3 of 11. One ordered boundary or interface at 0 K isn't a real one, which is more disordered and has many routes.", "lab_check": "This sort missed its lab check, of activation energies in metals. Differences between guests in one metal were off by 0.41 eV, or 148% of their measured size. Differences between metals' self-diffusion were off by 0.50 eV, or 54% of their measured size. Most guests' measurements are of the triple product, which includes segregation, and were compared with the route's top over the guest in the perfect crystal. The median of three of our higher-energy boundaries stood for a polycrystal. Each was taken in its easiest direction, though a real polycrystal needs the harder ones too.", "clean_boundary": {"method": "r²SCAN", "crystal": "hcp", "sigma": 7, "disorientation_deg": 21.79, "energy_J_m2": 1.841, "excess_volume_A": 0.29, "work_of_separation_J_m2": 5.22, "roomiest_hole_radius_A": 2.02, "roomiest_hole_radius_in_the_bulk_A": 1.89, "repeat_in_coincidence_cells": 1, "found_by": "A search of 1,330 trials on interatomic potentials, ranked by the learned PET-MAD, varied the grains' slide, the boundary's number of atoms and its repeat, at the crystal's composition. r²SCAN relaxed the lowest candidates, and this is the lowest of those that ended soundly, or the simplest that ties with it."}, "doubts": ["Some of these results are doubtful; see the notes after them."], "in_the_perfect_crystal": [{"defect": "Ag on a site", "searched": {"PET-MAD": {"starts": 5, "forms": 1}, "r²SCAN": {"forms": 1}}, "forms": [{"form": "A", "Ag": {"neighbours_A": {"Ru": [2.69, 2.7, 2.7, 2.7, 2.7, 2.7, 2.74, 2.74, 2.74, 2.74, 2.74, 2.74]}, "next_atom_beyond_those_A": 3.77, "Voronoi_volume_A3": 14.2, "from_the_nearest_Ru_site_A": 0.0, "Bader_charge_e": -0.12}, "over_the_lowest_form_eV": {"r²SCAN": 0.0}}], "lowest_form_over_the_lowest_state_of_Ag_here_eV": {"r²SCAN": 0.0, "PBEsol": 0.0, "RPBE": 0.0}}, {"defect": "Ag in place of Ru, with one Ru vacancy", "searched": {"PET-MAD": {"starts": 40, "forms": 11, "paths": 35}, "r²SCAN": {"forms": 4, "paths": 3, "further_tops_looked_at": 1}}, "forms": [{"form": "A", "Ag": {"neighbours_A": {"Ru": [2.65, 2.66, 2.69, 2.69, 2.72, 2.74, 2.74, 2.76, 2.77, 2.78, 2.78]}, "next_atom_beyond_those_A": 3.7, "Voronoi_volume_A3": 15.6, "from_the_nearest_Ru_site_A": 0.11, "Bader_charge_e": -0.11}, "emptiest_Ru_site_before_it_was_emptied": {"neighbours_A": {"Ru": [2.64, 2.64, 2.64, 2.64, 2.64, 2.64, 2.7, 2.7, 2.7, 2.7, 2.7, 2.7]}, "next_atom_beyond_those_A": 3.78, "Voronoi_volume_A3": 13.5}, "nearest_atom_to_that_site_now_A": 2.54, "Ag_to_that_A": 2.54, "over_the_lowest_form_eV": {"r²SCAN": 0.0}}, {"form": "B", "Ag": {"neighbours_A": {"Ru": [2.67, 2.67, 2.69, 2.69, 2.7, 2.71, 2.73, 2.73, 2.77, 2.78, 2.86]}, "next_atom_beyond_those_A": 3.69, "Voronoi_volume_A3": 15.5, "from_the_nearest_Ru_site_A": 0.09, "Bader_charge_e": -0.12}, "emptiest_Ru_site_before_it_was_emptied": {"neighbours_A": {"Ru": [2.64, 2.64, 2.64, 2.64, 2.64, 2.64, 2.7, 2.7, 2.7, 2.7, 2.7, 2.7]}, "next_atom_beyond_those_A": 3.78, "Voronoi_volume_A3": 13.5}, "nearest_atom_to_that_site_now_A": 2.61, "Ag_to_that_A": 2.61, "over_the_lowest_form_eV": {"r²SCAN": 0.02}}, {"form": "C", "Ag": {"neighbours_A": {"Ru": [2.69, 2.69, 2.7, 2.7, 2.7, 2.7, 2.74, 2.74, 2.74, 2.74, 2.75, 2.75]}, "next_atom_beyond_those_A": 3.77, "Voronoi_volume_A3": 14.2, "from_the_nearest_Ru_site_A": 0.0, "Bader_charge_e": -0.11}, "emptiest_Ru_site_before_it_was_emptied": {"neighbours_A": {"Ru": [2.64, 2.64, 2.64, 2.64, 2.64, 2.64, 2.7, 2.7, 2.7, 2.7, 2.7, 2.7]}, "next_atom_beyond_those_A": 3.78, "Voronoi_volume_A3": 13.5}, "nearest_atom_to_that_site_now_A": 2.61, "Ag_to_that_A": 4.68, "over_the_lowest_form_eV": {"r²SCAN": 0.35}}], "lowest_form_over_the_lowest_state_of_Ag_here_eV": {"r²SCAN": 2.43, "PBEsol": 2.66, "RPBE": 2.27}, "main_hops": [{"hop": 1, "between_forms": ["B", "B"], "atoms_that_move_A": [["Ag", 2.52]], "Ag_at_the_top": {"neighbours_A": {"Ru": [2.46, 2.51, 2.51, 2.6, 2.87, 2.87, 2.88, 2.88]}, "next_atom_beyond_those_A": 3.48, "Voronoi_volume_A3": 17.5, "Bader_charge_e": -0.04}, "top_over_its_two_ends_eV": {"r²SCAN": [1.4, 1.4]}, "top_over_the_lowest_form_eV": {"r²SCAN": 1.42}}, {"hop": 2, "between_forms": ["B", "B"], "atoms_that_move_A": [["Ru", 2.76]], "Ru_at_the_top": {"neighbours_A": {"Ru": [2.35, 2.47, 2.47, 2.79, 2.8, 2.8, 2.8], "Ag": [2.6]}, "next_atom_beyond_those_A": 3.45, "Voronoi_volume_A3": 16.8, "Bader_charge_e": 0.1}, "top_over_its_two_ends_eV": {"r²SCAN": [2.23, 2.23]}, "top_over_the_lowest_form_eV": {"r²SCAN": 2.25}}, {"hop": 3, "between_forms": ["B", "C"], "atoms_that_move_A": [["Ru", 2.63]], "Ru_at_the_top": {"neighbours_A": {"Ru": [2.4, 2.44, 2.44, 2.54, 2.8, 2.8, 2.83, 2.83]}, "next_atom_beyond_those_A": 3.46, "Voronoi_volume_A3": 16.8, "Bader_charge_e": 0.08}, "top_over_its_two_ends_eV": {"r²SCAN": [2.34, 2.01]}, "top_over_the_lowest_form_eV": {"r²SCAN": 2.36}}], "lowest_route_in_any_direction": {"hops_in_a_repeat": 5, "repeat_A": 2.7, "highest_hop": 3, "migration_barrier_eV": {"r²SCAN": 2.36, "PBEsol": 2.45, "RPBE": 2.17}}}, {"defect": "Ag as an interstitial, or on a site beside an interstitial Ru atom", "not_calculated": "The learned potential put this defect's forms, and any routes that it found, over 1 eV above another's."}], "at_the_boundary": [{"defect": "Ag on a site", "searched": {"PET-MAD": {"starts": 35, "forms": 19}, "r²SCAN": {"forms": 1}}, "forms": [{"form": "A", "Ag": {"height_A": 0.67, "neighbours_A": {"Ru": [2.72, 2.79, 2.81, 2.87, 2.87, 2.91, 2.91, 2.94, 2.94, 2.99, 2.99, 3.25, 3.32, 3.4, 3.48, 3.54, 3.54]}, "next_atom_beyond_those_A": 4.27, "Voronoi_volume_A3": 17.5, "from_the_nearest_Ru_site_A": 0.33, "Bader_charge_e": -0.02}, "over_the_lowest_form_eV": {"r²SCAN": 0.0}}], "lowest_form_over_the_lowest_state_of_Ag_here_eV": {"r²SCAN": 0.0, "PBEsol": 0.0, "RPBE": 0.0}}, {"defect": "Ag in place of Ru, with one Ru vacancy", "searched": {"PET-MAD": {"starts": 292, "forms": 261, "paths": 477}, "r²SCAN": {"forms": 19, "paths": 19, "further_tops_looked_at": 6}}, "forms": [{"form": "A", "Ag": {"height_A": 0.72, "neighbours_A": {"Ru": [2.84, 2.85, 2.86, 2.86, 2.86, 2.88, 2.88, 2.97, 3.0, 3.09, 3.25, 3.27]}, "next_atom_beyond_those_A": 3.59, "Voronoi_volume_A3": 18.9, "from_the_nearest_Ru_site_A": 0.55, "Bader_charge_e": -0.03}, "emptiest_Ru_site_before_it_was_emptied": {"height_A": 0.61, "neighbours_A": {"Ru": [2.38, 2.41, 2.55, 2.62, 2.62, 2.65, 2.65, 2.69, 2.91, 3.07, 3.07]}, "next_atom_beyond_those_A": 3.51, "Voronoi_volume_A3": 14.0}, "nearest_atom_to_that_site_now_A": 1.93, "Ag_to_that_A": 1.93, "over_the_lowest_form_eV": {"r²SCAN": 0.0}}, {"form": "B", "Ag": {"height_A": 1.92, "neighbours_A": {"Ru": [2.5, 2.62, 2.67, 2.68, 2.68, 2.69, 2.69, 2.76, 2.79, 2.93]}, "next_atom_beyond_those_A": 3.64, "Voronoi_volume_A3": 15.7, "from_the_nearest_Ru_site_A": 0.11, "Bader_charge_e": -0.13}, "emptiest_Ru_site_before_it_was_emptied": {"height_A": 0.61, "neighbours_A": {"Ru": [2.38, 2.41, 2.55, 2.62, 2.62, 2.65, 2.65, 2.69, 2.91, 3.07, 3.07]}, "next_atom_beyond_those_A": 3.51, "Voronoi_volume_A3": 14.0}, "nearest_atom_to_that_site_now_A": 2.12, "Ag_to_that_A": 2.53, "over_the_lowest_form_eV": {"r²SCAN": 1.12}}, {"form": "C", "Ag": {"height_A": 0.76, "neighbours_A": {"Ru": [2.68, 2.68, 2.69, 2.76, 2.8, 2.81, 2.85, 2.87, 2.89, 2.91, 2.92, 3.08]}, "next_atom_beyond_those_A": 3.72, "Voronoi_volume_A3": 15.9, "from_the_nearest_Ru_site_A": 0.25, "Bader_charge_e": -0.14, "moment_muB": 0.0}, "emptiest_Ru_site_before_it_was_emptied": {"height_A": 0.61, "neighbours_A": {"Ru": [2.38, 2.41, 2.55, 2.62, 2.62, 2.65, 2.65, 2.69, 2.91, 3.07, 3.07]}, "next_atom_beyond_those_A": 3.51, "Voronoi_volume_A3": 14.0}, "nearest_atom_to_that_site_now_A": 1.84, "Ag_to_that_A": 4.13, "over_the_lowest_form_eV": {"r²SCAN": 1.21}}, {"form": "D", "Ag": {"height_A": 0.89, "neighbours_A": {"Ru": [2.6, 2.66, 2.72, 2.75, 2.82, 2.91, 3.02, 3.07, 3.09, 3.25, 3.26]}, "next_atom_beyond_those_A": 3.6, "Voronoi_volume_A3": 18.9, "from_the_nearest_Ru_site_A": 0.36, "Bader_charge_e": -0.08}, "emptiest_Ru_site_before_it_was_emptied": {"height_A": 0.81, "neighbours_A": {"Ru": [2.59, 2.59, 2.64, 2.64, 2.65, 2.71, 2.71, 2.72, 2.83, 2.88, 2.9, 2.91]}, "next_atom_beyond_those_A": 3.82, "Voronoi_volume_A3": 14.3}, "nearest_atom_to_that_site_now_A": 2.29, "Ag_to_that_A": 2.29, "over_the_lowest_form_eV": {"r²SCAN": 1.88}}, {"form": "E", "Ag": {"height_A": 0.7, "neighbours_A": {"Ru": [2.67, 2.7, 2.75, 2.77, 2.78, 2.78, 2.83, 2.9, 2.91, 2.98, 3.01]}, "next_atom_beyond_those_A": 3.83, "Voronoi_volume_A3": 17.4, "from_the_nearest_Ru_site_A": 0.19, "Bader_charge_e": -0.12}, "emptiest_Ru_site_before_it_was_emptied": {"height_A": 0.59, "neighbours_A": {"Ru": [2.64, 2.64, 2.64, 2.64, 2.65, 2.66, 2.66, 2.7, 2.71, 2.76, 2.88, 2.91]}, "next_atom_beyond_those_A": 3.68, "Voronoi_volume_A3": 14.0}, "nearest_atom_to_that_site_now_A": 2.51, "Ag_to_that_A": 2.51, "over_the_lowest_form_eV": {"r²SCAN": 2.06}}, {"form": "F", "Ag": {"height_A": 0.76, "neighbours_A": {"Ru": [2.66, 2.66, 2.7, 2.7, 2.71, 2.75, 2.77, 2.78, 2.84, 2.86, 2.89, 2.97]}, "next_atom_beyond_those_A": 3.79, "Voronoi_volume_A3": 15.1, "from_the_nearest_Ru_site_A": 0.13, "Bader_charge_e": -0.11}, "emptiest_Ru_site_before_it_was_emptied": {"height_A": 1.97, "neighbours_A": {"Ru": [2.56, 2.6, 2.62, 2.62, 2.63, 2.63, 2.63, 2.65, 2.65, 2.65, 2.9]}, "next_atom_beyond_those_A": 3.69, "Voronoi_volume_A3": 13.7}, "nearest_atom_to_that_site_now_A": 1.76, "Ag_to_that_A": 4.53, "host_atoms_well_off_their_sites": 2, "over_the_lowest_form_eV": {"r²SCAN": 2.12}}, {"form": "G", "Ag": {"height_A": 0.5, "neighbours_A": {"Ru": [2.68, 2.71, 2.73, 2.73, 2.73, 2.74, 2.8, 2.84, 2.93, 2.99, 3.0]}, "next_atom_beyond_those_A": 3.61, "Voronoi_volume_A3": 17.3, "from_the_nearest_Ru_site_A": 0.2, "Bader_charge_e": -0.11}, "emptiest_Ru_site_before_it_was_emptied": {"height_A": 0.81, "neighbours_A": {"Ru": [2.59, 2.59, 2.64, 2.64, 2.65, 2.71, 2.71, 2.72, 2.83, 2.88, 2.9, 2.91]}, "next_atom_beyond_those_A": 3.82, "Voronoi_volume_A3": 14.3}, "nearest_atom_to_that_site_now_A": 2.46, "Ag_to_that_A": 2.46, "over_the_lowest_form_eV": {"r²SCAN": 2.21}}, {"form": "H", "Ag": {"height_A": 1.98, "neighbours_A": {"Ru": [2.55, 2.62, 2.65, 2.66, 2.67, 2.71, 2.75, 2.77, 2.82, 2.87]}, "next_atom_beyond_those_A": 3.61, "Voronoi_volume_A3": 16.1, "from_the_nearest_Ru_site_A": 0.12, "Bader_charge_e": -0.13}, "emptiest_Ru_site_before_it_was_emptied": {"height_A": 2.08, "neighbours_A": {"Ru": [2.64, 2.64, 2.65, 2.65, 2.67, 2.69, 2.71, 2.71, 2.71, 2.74, 2.77, 2.79]}, "next_atom_beyond_those_A": 3.6, "Voronoi_volume_A3": 13.9}, "nearest_atom_to_that_site_now_A": 2.54, "Ag_to_that_A": 2.54, "over_the_lowest_form_eV": {"r²SCAN": 2.26}}], "main_hops": [{"hop": 1, "between_forms": ["C", "D"], "atoms_that_move_A": [["Ag", 2.07], ["Ru", 1.96]], "Ag_at_the_top": {"height_A": 0.71, "neighbours_A": {"Ru": [2.57, 2.61, 2.63, 2.75, 3.0, 3.02, 3.14]}, "next_atom_beyond_those_A": 3.34, "Voronoi_volume_A3": 19.7, "Bader_charge_e": -0.03}, "top_over_its_two_ends_eV": {"r²SCAN": [0.97, 0.31]}, "top_over_the_lowest_form_eV": {"r²SCAN": 2.18}}, {"hop": 2, "between_forms": ["one that isn't listed", "D"], "atoms_that_move_A": [["Ru", 2.49], ["Ru", 2.21]], "Ru_at_the_top": {"height_A": 0.83, "neighbours_A": {"Ru": [2.3, 2.52, 2.55, 2.59, 2.7]}, "next_atom_beyond_those_A": 2.98, "Voronoi_volume_A3": 17.0, "Bader_charge_e": 0.05}, "top_over_the_lowest_form_eV": {"r²SCAN": 2.36}}, {"hop": 3, "between_forms": ["F", "C"], "atoms_that_move_A": [["Ru", 1.76], ["Ru", 0.86]], "Ru_at_the_top": {"height_A": 1.31, "neighbours_A": {"Ru": [2.36, 2.43, 2.55, 2.58, 2.59, 2.72, 2.94]}, "next_atom_beyond_those_A": 3.1, "Voronoi_volume_A3": 15.9, "Bader_charge_e": 0.04}, "top_over_its_two_ends_eV": {"r²SCAN": [0.32, 1.23]}, "top_over_the_lowest_form_eV": {"r²SCAN": 2.44}}, {"hop": 4, "between_forms": ["G", "E"], "atoms_that_move_A": [["Ag", 2.33]], "Ag_at_the_top": {"height_A": 0.02, "neighbours_A": {"Ru": [2.52, 2.57, 2.63, 2.66, 2.9, 2.94]}, "next_atom_beyond_those_A": 3.28, "Voronoi_volume_A3": 19.6, "Bader_charge_e": -0.04}, "top_over_its_two_ends_eV": {"r²SCAN": [0.8, 0.95]}, "top_over_the_lowest_form_eV": {"r²SCAN": 3.01}}, {"hop": 5, "between_forms": ["one that isn't listed", "one that isn't listed"], "atoms_that_move_A": [["Ru", 2.65]], "Ru_at_the_top": {"height_A": 1.04, "neighbours_A": {"Ru": [2.43, 2.43, 2.47, 2.59, 2.65, 2.68, 2.68, 2.8]}, "next_atom_beyond_those_A": 3.36, "Voronoi_volume_A3": 16.0, "Bader_charge_e": 0.02}, "top_over_the_lowest_form_eV": {"r²SCAN": 3.2}}, {"hop": 6, "between_forms": ["H", "B"], "atoms_that_move_A": [["Ru", 2.75]], "Ru_at_the_top": {"height_A": 1.07, "neighbours_A": {"Ru": [2.41, 2.42, 2.52, 2.6, 2.75, 2.77], "Ag": [2.53]}, "next_atom_beyond_those_A": 3.06, "Voronoi_volume_A3": 16.4, "Bader_charge_e": 0.02}, "top_over_its_two_ends_eV": {"r²SCAN": [0.95, 2.09]}, "top_over_the_lowest_form_eV": {"r²SCAN": 3.2}}], "lowest_route_along_[0001]": {"hops_in_a_repeat": 8, "repeat_A": {"[0001]": 4.26, "[4-510]": 0.0}, "highest_hop": 3, "migration_barrier_eV": {"r²SCAN": 2.44, "PBEsol": 2.45, "RPBE": 2.31}}, "lowest_route_along_[4-510]": {"hops_in_a_repeat": 20, "repeat_A": {"[0001]": 0.0, "[4-510]": 7.15}, "highest_hop": 6, "migration_barrier_eV": {"r²SCAN": 3.2, "PBEsol": 3.31, "RPBE": 3.03}}}, {"defect": "Ag as an interstitial, or on a site beside an interstitial Ru atom", "searched": {"PET-MAD": {"starts": 209, "forms": 138, "paths": 1863}, "r²SCAN": {"forms": 27, "paths": 14, "further_tops_looked_at": 19}}, "forms": [{"form": "A", "Ag": {"height_A": 0.6, "neighbours_A": {"Ru": [2.75, 2.81, 2.83, 2.96, 2.96, 2.96, 2.96, 2.98, 2.98, 3.01, 3.01, 3.39, 3.41, 3.43, 3.48, 3.51, 3.51]}, "next_atom_beyond_those_A": 4.39, "Voronoi_volume_A3": 18.4, "from_the_nearest_Ru_site_A": 0.41, "Bader_charge_e": -0.01}, "Ru_atom_farthest_off_a_site": {"height_A": 0.49, "neighbours_A": {"Ru": [2.14, 2.48, 2.55, 2.55, 2.58, 2.59, 2.62, 2.62, 2.69]}, "next_atom_beyond_those_A": 3.46, "Voronoi_volume_A3": 13.3, "from_the_nearest_Ru_site_A": 1.48}, "Ag_to_that_A": 4.41, "host_atoms_well_off_their_sites": 1, "over_the_lowest_form_eV": {"r²SCAN": 0.0}}, {"form": "B", "Ag": {"height_A": 0.6, "neighbours_A": {"Ru": [2.78, 2.85, 2.87, 2.93, 2.93, 2.94, 2.94, 2.97, 2.97, 3.0, 3.0, 3.14, 3.15, 3.45, 3.47, 3.51, 3.53, 3.53, 3.56]}, "next_atom_beyond_those_A": 4.5, "Voronoi_volume_A3": 18.0, "from_the_nearest_Ru_site_A": 0.42, "Bader_charge_e": 0.03}, "Ru_atom_farthest_off_a_site": {"height_A": 0.59, "neighbours_A": {"Ru": [2.24, 2.38, 2.38, 2.5, 2.52]}, "next_atom_beyond_those_A": 2.86, "Voronoi_volume_A3": 14.2, "from_the_nearest_Ru_site_A": 1.22}, "Ag_to_that_A": 3.14, "host_atoms_well_off_their_sites": 2, "over_the_lowest_form_eV": {"r²SCAN": 0.05}}, {"form": "C", "Ag": {"height_A": 2.25, "neighbours_A": {"Ru": [2.59, 2.62, 2.63, 2.69, 2.75, 2.8, 2.81, 2.91, 2.94, 3.0, 3.14]}, "next_atom_beyond_those_A": 3.56, "Voronoi_volume_A3": 16.4, "from_the_nearest_Ru_site_A": 0.22, "Bader_charge_e": -0.1}, "Ru_atom_farthest_off_a_site": {"height_A": 0.47, "neighbours_A": {"Ru": [2.15, 2.48, 2.56, 2.56, 2.58, 2.59, 2.65, 2.66, 2.7]}, "next_atom_beyond_those_A": 3.49, "Voronoi_volume_A3": 13.6, "from_the_nearest_Ru_site_A": 1.46}, "Ag_to_that_A": 3.69, "host_atoms_well_off_their_sites": 2, "over_the_lowest_form_eV": {"r²SCAN": 1.0}}, {"form": "D", "Ag": {"height_A": 1.72, "neighbours_A": {"Ru": [2.31, 2.48, 2.58, 2.59, 2.6, 2.62, 2.68, 2.69, 2.79]}, "next_atom_beyond_those_A": 3.52, "Voronoi_volume_A3": 14.4, "from_the_nearest_Ru_site_A": 0.73, "Bader_charge_e": -0.14}, "Ru_atom_farthest_off_a_site": {"height_A": 0.59, "neighbours_A": {"Ag": [2.31], "Ru": [2.39, 2.49, 2.54, 2.56, 2.59, 2.6, 2.61, 2.63]}, "next_atom_beyond_those_A": 3.47, "Voronoi_volume_A3": 13.2, "from_the_nearest_Ru_site_A": 1.59}, "Ag_to_that_A": 2.31, "host_atoms_well_off_their_sites": 1, "over_the_lowest_form_eV": {"r²SCAN": 1.76}}, {"form": "E", "Ag": {"height_A": 3.36, "neighbours_A": {"Ru": [2.56, 2.65, 2.67, 2.69, 2.69, 2.72, 2.76, 2.78, 2.79, 2.83, 2.89]}, "next_atom_beyond_those_A": 3.56, "Voronoi_volume_A3": 15.4, "from_the_nearest_Ru_site_A": 0.1, "Bader_charge_e": -0.11}, "Ru_atom_farthest_off_a_site": {"height_A": 0.51, "neighbours_A": {"Ru": [2.15, 2.49, 2.56, 2.56, 2.56, 2.58, 2.64, 2.64, 2.75]}, "next_atom_beyond_those_A": 3.46, "Voronoi_volume_A3": 13.5, "from_the_nearest_Ru_site_A": 1.51}, "Ag_to_that_A": 5.68, "host_atoms_well_off_their_sites": 3, "over_the_lowest_form_eV": {"r²SCAN": 3.31}}, {"form": "F", "Ag": {"height_A": 3.28, "neighbours_A": {"Ru": [2.55, 2.59, 2.64, 2.65, 2.67, 2.67, 2.72, 2.74, 2.75, 2.78, 2.89]}, "next_atom_beyond_those_A": 3.54, "Voronoi_volume_A3": 15.0, "from_the_nearest_Ru_site_A": 0.26, "Bader_charge_e": -0.13}, "Ru_atom_farthest_off_a_site": {"height_A": 0.49, "neighbours_A": {"Ru": [2.15, 2.51, 2.55, 2.56, 2.59, 2.59, 2.64, 2.65, 2.75]}, "next_atom_beyond_those_A": 3.48, "Voronoi_volume_A3": 13.7, "from_the_nearest_Ru_site_A": 1.49}, "Ag_to_that_A": 6.03, "host_atoms_well_off_their_sites": 2, "over_the_lowest_form_eV": {"r²SCAN": 3.96}}], "main_hops": [{"hop": 1, "between_forms": ["D", "C"], "atoms_that_move_A": [["Ru", 2.47], ["Ag", 2.25], ["Ru", 1.49]], "Ag_at_the_top": {"height_A": 1.77, "neighbours_A": {"Ru": [2.36, 2.46, 2.53, 2.54, 2.56, 2.72, 2.77, 2.98]}, "next_atom_beyond_those_A": 3.02, "Voronoi_volume_A3": 14.9, "Bader_charge_e": -0.13}, "top_over_its_two_ends_eV": {"r²SCAN": [0.62, 1.38]}, "top_over_the_lowest_form_eV": {"r²SCAN": 2.38}}, {"hop": 2, "between_forms": ["F", "one that isn't listed"], "atoms_that_move_A": [["Ru", 2.48], ["Ru", 2.4], ["Ru", 1.54]], "Ru_at_the_top": {"height_A": 1.72, "neighbours_A": {"Ru": [2.2, 2.43, 2.52, 2.52, 2.66, 2.71, 2.73, 2.75, 2.85]}, "next_atom_beyond_those_A": 3.21, "Voronoi_volume_A3": 14.1, "Bader_charge_e": 0.05}, "top_over_the_lowest_form_eV": {"r²SCAN": 4.4}}, {"hop": 3, "between_forms": ["one that isn't listed", "one that isn't listed"], "atoms_that_move_A": [["Ag", 2.47]], "Ag_at_the_top": {"height_A": 2.75, "neighbours_A": {"Ru": [2.49, 2.55, 2.58, 2.61, 2.71, 2.95, 2.97, 3.05, 3.06]}, "next_atom_beyond_those_A": 3.45, "Voronoi_volume_A3": 17.9, "Bader_charge_e": -0.04}, "top_over_the_lowest_form_eV": {"r²SCAN": 4.43}}, {"hop": 4, "between_forms": ["E", "F"], "atoms_that_move_A": [["Ag", 2.43]], "Ag_at_the_top": {"height_A": 3.24, "neighbours_A": {"Ru": [2.57, 2.6, 2.64, 2.7, 2.71, 2.71, 2.73, 2.74, 2.78, 2.86, 2.95]}, "next_atom_beyond_those_A": 3.53, "Voronoi_volume_A3": 15.6, "Bader_charge_e": -0.11}, "top_over_its_two_ends_eV": {"r²SCAN": [1.14, 0.49]}, "top_over_the_lowest_form_eV": {"r²SCAN": 4.45}}], "lowest_route_along_[0001]": {"hops_in_a_repeat": 4, "repeat_A": {"[0001]": 4.26, "[4-510]": 0.0}, "highest_hop": 1, "migration_barrier_eV": {"r²SCAN": 2.38, "PBEsol": 2.36, "RPBE": 2.29}}, "lowest_route_along_[4-510]": {"hops_in_a_repeat": 13, "repeat_A": {"[0001]": 0.0, "[4-510]": 7.15}, "highest_hop": 4, "migration_barrier_eV": {"r²SCAN": 4.45, "PBEsol": 4.82, "RPBE": 4.26}}}], "result": {"in the perfect crystal": {"carried_in_r²SCAN_by": "Ag in place of Ru, with one Ru vacancy", "activation_energy_eV": {"r²SCAN": 4.79, "PBEsol": 5.11, "RPBE": 4.45}}, "along [0001]": {"carried_in_r²SCAN_by": "Ag in place of Ru, with one Ru vacancy", "activation_energy_eV": {"r²SCAN": 3.51, "PBEsol": 3.59, "RPBE": 3.28}}, "along [4-510]": {"carried_in_r²SCAN_by": "Ag in place of Ru, with one Ru vacancy", "activation_energy_eV": {"r²SCAN": 4.27, "PBEsol": 4.45, "RPBE": 4.0}}, "segregation_energy_eV_negative_if_bound": {"r²SCAN": -1.53, "PBEsol": -1.45, "RPBE": -1.47}, "easiest_top_over_the_lowest_state_in_the_perfect_crystal_eV": {"r²SCAN": 1.98, "PBEsol": 2.14, "RPBE": 1.82}, "easiest_direction_less_the_perfect_crystal_eV": {"r²SCAN": -1.28, "PBEsol": -1.52, "RPBE": -1.16}, "agreement": "The methods agree on the sign. In r²SCAN, PBEsol and RPBE the activation energy is lower along the boundary. They span 0.36 eV, or 24% of the largest.", "with_the_segregation_energy_counted": {"about": "That difference plus the segregation energy is the change in the activation energy of the flux of Ag, while it's dilute and in equilibrium with the perfect crystal. A strongly bound one soon fills its sites, and then gains less.", "easiest_direction_less_the_perfect_crystal_eV": {"r²SCAN": -2.81, "PBEsol": -2.97, "RPBE": -2.63}, "agreement": "The methods agree on the sign. In r²SCAN, PBEsol and RPBE that flux has a lower activation energy along the boundary. They span 0.34 eV, or 11% of the largest."}, "log10_rates": {"about": "The common logarithm of (kT/h) exp(−E/kT), per second, with that activation energy as E. The prefactor is assumed, and entropies and correlation are left out, so it may be off by a few powers of ten.", "at_100_C": {"easiest direction": {"r²SCAN": -34.5, "PBEsol": -35.6, "RPBE": -31.4, "spread": 4.2}, "perfect crystal": {"r²SCAN": -51.8, "PBEsol": -56.1, "RPBE": -47.2, "spread": 8.9}}, "at_400_C": {"easiest direction": {"r²SCAN": -13.1, "PBEsol": -13.7, "RPBE": -11.4, "spread": 2.3}, "perfect crystal": {"r²SCAN": -22.7, "PBEsol": -25.1, "RPBE": -20.2, "spread": 4.9}}}}, "structures": {"of": "Ag in place of Ru, with one Ru vacancy, at the boundary, relaxed in r²SCAN", "cell_A": [[4.2623, 7.1544, 0.0], [-4.2623, 7.1544, 0.0], [0.0, 0.0, 24.4834]], "boundary_at_z_A": 12.24, "symbols": "Ru Ru Ru Ru Ru Ru Ru Ru Ru Ru Ru Ru Ru Ru Ru Ru Ru Ru Ru Ru Ru Ru Ru Ru Ru Ru Ru Ru Ru Ru Ru Ru Ru Ru Ru Ru Ru Ru Ru Ru Ru Ru Ru Ru Ru Ru Ru Ru Ru Ru Ru Ru Ru Ru Ru Ru Ru Ru Ru Ru Ru Ru Ru Ru Ru Ru Ru Ru Ru Ru Ru Ru Ru Ru Ru Ru Ru Ru Ru Ru Ru Ru Ru Ru Ru Ru Ru Ru Ru Ru Ru Ru Ru Ru Ru Ru Ru Ru Ru Ru Ru Ru Ru Ru Ru Ru Ag", "lowest_form_A": [[1.07, 2.71, 0.56], [3.2, 4.31, 0.59], [1.07, 0.13, 0.99], [3.2, 1.68, 1.77], [1.07, 2.33, 22.51], [3.2, 6.45, 23.43], [1.07, 4.99, 23.68], [3.2, 1.66, 23.88], [1.07, 9.87, 0.56], [3.2, 11.46, 0.59], [1.07, 7.28, 0.99], [3.2, 8.84, 1.77], [1.07, 9.48, 22.51], [3.2, 13.6, 23.43], [1.07, 12.14, 23.68], [3.2, 8.81, 23.88], [1.07, 4.8, 2.08], [3.2, 6.3, 2.36], [1.07, 2.22, 3.14], [3.2, 3.77, 3.32], [1.07, 6.83, 3.85], [3.2, 1.19, 4.3], [1.07, 4.27, 4.79], [3.19, 5.82, 5.06], [1.07, 1.7, 5.76], [3.19, 3.23, 6.01], [1.07, 6.31, 6.58], [3.19, 0.68, 6.95], [1.07, 3.76, 7.48], [3.2, 5.28, 7.69], [1.07, 1.23, 8.44], [3.2, 2.74, 8.7], [1.07, 5.79, 9.19], [3.18, 0.17, 9.6], [1.07, 3.22, 10.19], [3.19, 4.79, 10.32], [1.07, 0.73, 11.26], [3.19, 2.16, 11.45], [3.19, 4.49, 12.74], [1.07, 2.9, 12.82], [3.31, 7.05, 13.26], [1.07, 5.52, 13.8], [3.2, 2.39, 14.29], [1.07, 0.91, 14.58], [3.19, 4.95, 15.33], [1.07, 3.43, 15.5], [3.2, 0.34, 16.04], [1.07, 5.97, 16.41], [3.19, 2.89, 17.0], [1.07, 1.35, 17.25], [3.19, 5.46, 17.94], [1.07, 3.92, 18.21], [3.2, 0.83, 18.74], [1.07, 6.46, 19.13], [3.2, 3.39, 19.67], [1.07, 1.86, 19.9], [3.2, 5.93, 20.62], [1.07, 4.4, 20.9], [3.2, 1.34, 21.33], [1.07, 6.96, 21.78], [3.2, 3.91, 22.39], [1.07, 11.96, 2.08], [3.2, 13.45, 2.36], [1.07, 9.38, 3.14], [3.2, 10.92, 3.32], [1.07, 13.98, 3.85], [3.2, 8.35, 4.3], [1.07, 11.43, 4.79], [3.2, 12.97, 5.06], [1.07, 8.84, 5.78], [3.2, 10.39, 6.01], [1.07, 13.48, 6.54], [3.2, 7.84, 6.95], [1.07, 10.91, 7.46], [3.2, 12.44, 7.69], [1.07, 8.36, 8.41], [3.19, 9.89, 8.7], [1.07, 12.93, 9.12], [3.22, 7.32, 9.6], [1.07, 10.39, 10.17], [3.2, 11.95, 10.32], [3.2, 9.31, 11.45], [1.06, 12.67, 11.63], [3.2, 11.64, 12.74], [1.07, 10.11, 12.85], [3.08, 14.2, 13.26], [1.07, 12.6, 14.0], [3.19, 9.54, 14.29], [1.07, 8.03, 14.55], [3.2, 12.1, 15.33], [1.07, 10.56, 15.55], [3.2, 7.5, 16.04], [1.07, 13.13, 16.5], [3.2, 10.04, 17.0], [1.07, 8.49, 17.25], [3.21, 12.62, 17.94], [1.07, 11.08, 18.21], [3.2, 7.99, 18.74], [1.07, 13.62, 19.15], [3.2, 10.54, 19.67], [1.07, 9.01, 19.9], [3.2, 13.08, 20.62], [1.07, 11.55, 20.91], [3.2, 8.49, 21.33], [1.07, 14.12, 21.78], [3.2, 11.06, 22.39], [1.07, 7.42, 11.52]], "top_of_the_easiest_route_A": [[1.07, 2.71, 0.56], [3.2, 4.31, 0.59], [1.07, 0.13, 0.99], [3.2, 1.68, 1.77], [1.07, 2.33, 22.51], [3.2, 6.45, 23.43], [1.07, 4.99, 23.68], [3.2, 1.66, 23.88], [1.07, 9.87, 0.56], [3.2, 11.46, 0.59], [1.07, 7.28, 0.99], [3.2, 8.84, 1.77], [1.07, 9.48, 22.51], [3.2, 13.6, 23.43], [1.07, 12.14, 23.68], [3.2, 8.81, 23.88], [1.06, 4.81, 2.08], [3.19, 6.3, 2.36], [1.06, 2.23, 3.14], [3.18, 3.78, 3.32], [1.05, 6.84, 3.86], [3.18, 1.2, 4.3], [1.05, 4.28, 4.8], [3.18, 5.83, 5.06], [1.04, 1.72, 5.76], [3.18, 3.25, 6.03], [1.04, 6.34, 6.54], [3.18, 0.71, 6.95], [1.02, 3.79, 7.47], [3.15, 5.3, 7.68], [1.02, 1.22, 8.42], [3.16, 2.76, 8.68], [1.09, 5.82, 9.13], [3.16, 0.16, 9.52], [1.01, 3.2, 10.18], [3.14, 4.82, 10.36], [1.01, 0.4, 11.24], [0.72, 5.4, 11.52], [3.23, 4.48, 12.65], [1.08, 2.86, 12.86], [3.24, 7.03, 13.24], [1.19, 5.47, 13.92], [3.23, 2.36, 14.34], [1.11, 0.83, 14.54], [3.25, 4.92, 15.3], [1.11, 3.4, 15.53], [3.23, 0.3, 16.06], [1.09, 5.94, 16.48], [3.23, 2.87, 16.98], [1.1, 1.32, 17.24], [3.23, 5.44, 17.93], [1.09, 3.9, 18.2], [3.22, 0.82, 18.73], [1.09, 6.45, 19.13], [3.22, 3.37, 19.67], [1.08, 1.84, 19.89], [3.22, 5.92, 20.61], [1.08, 4.39, 20.9], [3.21, 1.32, 21.33], [1.08, 6.96, 21.78], [3.21, 3.91, 22.39], [1.06, 11.96, 2.08], [3.19, 13.45, 2.37], [1.06, 9.38, 3.14], [3.18, 10.93, 3.32], [1.05, 13.99, 3.86], [3.18, 8.35, 4.31], [1.05, 11.44, 4.81], [3.17, 12.97, 5.09], [1.04, 8.88, 5.76], [3.17, 10.41, 6.02], [1.04, 13.5, 6.56], [3.16, 7.89, 6.97], [1.05, 10.93, 7.5], [3.16, 12.47, 7.78], [1.04, 8.4, 8.46], [3.18, 9.93, 8.72], [0.94, 13.01, 9.14], [3.17, 7.33, 9.61], [1.1, 10.38, 10.2], [1.19, 7.79, 11.19], [3.24, 9.26, 11.51], [2.47, 12.45, 10.94], [3.29, 11.47, 12.92], [1.13, 10.0, 12.86], [3.29, 14.09, 13.24], [1.09, 12.64, 13.7], [3.23, 9.44, 14.35], [1.09, 8.0, 14.56], [3.22, 12.11, 15.31], [1.1, 10.56, 15.5], [3.24, 7.46, 16.05], [1.1, 13.1, 16.41], [3.23, 10.03, 17.0], [1.1, 8.49, 17.24], [3.22, 12.59, 17.95], [1.09, 11.05, 18.2], [3.22, 7.97, 18.73], [1.09, 13.6, 19.12], [3.22, 10.53, 19.67], [1.08, 9.0, 19.89], [3.21, 13.07, 20.61], [1.08, 11.54, 20.9], [3.21, 8.48, 21.33], [1.08, 14.11, 21.78], [3.2, 11.06, 22.39], [3.19, 2.01, 11.46]]}, "notes_on_the_results": {"doubts": ["For Ag as an interstitial, or on a site beside an interstitial Ru atom, at the boundary: in this narrow cell it can travel through its periodic image, by a closed row of displaced atoms or by leaving a part of itself behind, which is no lone defect's route. Such forms, and the hops whose proposed paths do so, were set aside. "]}, "run_times": ["search for forms and paths on the learned potential PET-MAD, 40 runs (95 to 109 atoms): 2 to 2,377 s each on 8 vCPUs (AMD EPYC, Intel Xeon).", "search for forms and paths on the learned potential PET-MAD, 3 runs (107 to 109 atoms): 1,388 to 5,159 s each on 16 vCPUs (AMD EPYC, Intel Xeon).", "force constants on the learned potential PET-MAD, from which DFT's optimiser starts, 24 runs (107 to 109 atoms): 26 to 143 s each on 8 vCPUs (AMD EPYC, Intel Xeon).", "r²SCAN relaxations of forms, paths and saddles in the DFT code, 40 runs (107 to 109 atoms): 10 to 150 s each on one H100.", "r²SCAN single point, with a search for lower electronic states, in the DFT code, 25 runs (107 to 109 atoms): 36 to 63 s each on one H100.", "PBEsol stresses of the perfect crystal, for its lattice, in the DFT code (2 atoms): 13 s on 16 vCPUs (AMD EPYC).", "PBEsol single point, with a search for lower electronic states, in the DFT code, 16 runs (95 to 109 atoms): 238 to 941 s each on 8 vCPUs (AMD EPYC, AMD EPYC 9755, Intel Xeon).", "RPBE stresses of the perfect crystal, for its lattice, in the DFT code (2 atoms): 13 s on 16 vCPUs (AMD EPYC).", "RPBE single point, with a search for lower electronic states, in the DFT code, 16 runs (95 to 109 atoms): 251 to 967 s each on 8 vCPUs (AMD EPYC, AMD EPYC 9755, Intel Xeon).", "r²SCAN single point, with a search for lower electronic states, in the DFT code (108 atoms): 37 s on one H200.", "r²SCAN relaxations of forms, paths and saddles in the DFT code, 7 runs (95 to 96 atoms): 186 to 672 s each on 8 vCPUs (AMD EPYC 9755).", "r²SCAN single point, with a search for lower electronic states, in the DFT code, 8 runs (95 to 96 atoms): 676 to 1,544 s each on 8 vCPUs (AMD EPYC, AMD EPYC 9755, Intel Xeon)."]}